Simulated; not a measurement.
{"title": "C in place of N, by its depth in H-covered GaN(0001)", "sort": "surface segregation", "process": "epitaxy on GaN from the vapour, or its doping, pretreatment or contamination", "equation": "C (deep) + N (shallow) → C (shallow) + N (deep)", "surface": "H-covered GaN(0001): the face that ends in Ga. Three top atoms in four bear H.", "series": [{"series": "surface segregation, as the dopant changes (its sublattice: anion sites; crystal: GaN; face: (0001); cover: H; with one top atom in four uncovered)", "what_changes": "the dopant", "here": "C"}, {"series": "surface segregation, as the face changes (dopant: C; its sublattice: anion sites; crystal: GaN; cover: H)", "what_changes": "the face", "here": "(0001), with one top atom in four uncovered"}], "method": {"slab": "The slab has 10 atomic layers, and was built at the bulk's r²SCAN+rVV10 lattice constants. Its lowest two layers are held, as is the underside's ending of H on three dangling bonds in four and BF₃ on the fourth. The top's reconstruction and cover were chosen, and weren't tested against others. The dopant was relaxed from the lattice's sites. No other form, such as an interstitial, was searched for. For this record DFT relaxed all but the 45 held atoms of the slab's 150 (Ga₆₀B₃CH₁₈N₅₉F₉), in a periodic cell of 11.01 by 11.01 Å at 120° (1.05 nm²) that is 27.5 Å high.", "dft": "Plane-wave PAW DFT in our DFT code, with a cutoff of 570 eV (around which the plane waves fade out), a 2×2 mesh of k-points shifted from Γ by 0.5 and 0.5 of a step, Gaussian smearing of 0.02 eV and a dipole correction. Structures were converged on r²SCAN+rVV10's own forces, to 0.03 eV/Å unless a doubt says otherwise, by our optimiser, in which a learned potential only chooses the next point. Each energy is then a single point with a search for lower electronic states, magnetic ones included. The values in HSE06-D3(BJ), rev-vdW-DF2 and RPBE are such single points on r²SCAN+rVV10's structures, and not those methods' own minima or saddles. RPBE has no dispersion term, so can put a state that dispersion binds, as it does a large adsorbed molecule, far too high.", "search": "Each slab was relaxed by DFT from the built lattice, with no search for rebuilt forms, so a lower form may exist."}, "known_errors": ["This sort of step missed our check against measurements. Against 6 measured segregation enthalpies on Si(001) and Ge(001), r²SCAN+rVV10 was off by 0.29 eV on average (53% of their mean size), and too low in 4. On the same structures the error was 0.30 eV (53%) in HSE06-D3(BJ), 0.26 eV (47%) in rev-vdW-DF2, 0.28 eV (51%) in RPBE. Of 9 differences over 0.3 eV between those cases, r²SCAN+rVV10 had the right sign in 8, and was off by 0.39 eV (72%) on average. The references are all one laboratory's, from growth that may not have reached equilibrium, and no compound was checked.", "On our structures, mostly of non-metals, VASP's single points repeated 133 of r²SCAN+rVV10's barriers to 0.008 eV on average (1% of their mean size), and 159 reaction energies to 0.012 eV (1%). A finer k-mesh moved such values by under 0.01 eV on average (under 1%), and by 0.17 eV at most.", "Segregation energies can depend more on the k-mesh than that average, where the dopant gives a carrier. A dopant can also give its carrier to the surface's own states, and its energy then needn't have levelled off by the deep reference's layer.", "Energies are electronic ones, extrapolated to no smearing, with no zero-point, thermal or entropy terms and no spin–orbit coupling. They hold for this slab and coverage, and the slab's size wasn't varied for this case."], "doubts": ["This thin slab has an unscreened field from the crystal's polarisation, which a thick film lacks. It shifts a charged dopant's energy with depth, so these values aren't a thick film's."], "values": [{"quantity": "segregation energy to the second atomic layer", "definition": "The neutral slab's energy with the C atom there, less that with it in the sixth atomic layer, so it's negative where the shallower site is favoured. There is one C atom to 105 Å² of the face, so neither state is the dilute bulk's. Where a layer has several such sites, the lowest counts.", "eV": {"r²SCAN+rVV10": -0.32, "HSE06-D3(BJ)": -0.37, "rev-vdW-DF2": -0.24, "RPBE": -0.25}, "agreement": "The slab's 3 methods with dispersion agree on the sign, and span 0.13 eV, or 41% of r²SCAN+rVV10's value. RPBE, without dispersion, has the same sign as r²SCAN+rVV10."}, {"quantity": "segregation energy to the fourth atomic layer", "definition": "As for the value before, at this site.", "eV": {"r²SCAN+rVV10": -0.1, "HSE06-D3(BJ)": -0.11, "rev-vdW-DF2": -0.09, "RPBE": -0.1}, "agreement": "The slab's 3 methods with dispersion agree on the sign, and span 0.02 eV. RPBE, without dispersion, has the same sign as r²SCAN+rVV10."}], "states": {"about": "All of these are r²SCAN+rVV10's, unless a key names another method. An atom's number is its place in the cell, and a bonded neighbour is any atom within about 1.3 times the sum of the covalent radii, which at a saddle can be a mere contact. Atoms' moments are Hirshfeld's. A slab's gap and edges are those of the whole thin slab at its k-points, surface states and underside included, so they aren't the material's own. Those points omit Γ, so they can overstate even the slab's gap, and serve only to compare states. The dipole is the whole cell's, and is positive where its positive end is on top.", "each": [{"state": "C in the second atomic layer", "formula": "Ga₆₀B₃CH₁₈N₅₉F₉", "forms_relaxed_by_dft": 2, "bonded_neighbours_Å": {"C16": "Ga1 1.90, Ga28 2.00, Ga4 2.05, Ga6 2.06"}, "bader_charges_e": {"C16": -1.4}, "moments_muB": {"cell": 1.0, "C16": 0.42}, "gap_eV": {"r²SCAN+rVV10": 0.69, "HSE06-D3(BJ)": 1.38}, "band_edges_from_the_vacuum_eV": {"r²SCAN+rVV10": {"highest_filled": -6.97, "lowest_empty": -6.28}, "HSE06-D3(BJ)": {"highest_filled": -7.47, "lowest_empty": -6.09}}, "dipole_e_Å": 0.63, "positions_Å": "Ga1 3.65 -0.03 18.69; Ga4 6.50 1.64 19.20; Ga6 3.67 3.27 19.20; C16 4.60 1.60 18.43; Ga28 4.59 1.60 16.43"}, {"state": "C in the fourth atomic layer", "formula": "Ga₆₀B₃CH₁₈N₅₉F₉", "forms_relaxed_by_dft": 2, "bonded_neighbours_Å": {"C37": "Ga25 1.97, Ga49 1.97, Ga28 1.99, Ga35 2.03"}, "bader_charges_e": {"C37": -1.53}, "moments_muB": {"cell": 1.0, "C37": 0.34}, "gap_eV": {"r²SCAN+rVV10": 0.38, "HSE06-D3(BJ)": 0.97}, "band_edges_from_the_vacuum_eV": {"r²SCAN+rVV10": {"highest_filled": -7.07, "lowest_empty": -6.69}, "HSE06-D3(BJ)": {"highest_filled": -7.59, "lowest_empty": -6.61}}, "dipole_e_Å": 0.61, "positions_Å": "Ga25 1.78 -0.03 16.42; Ga28 4.66 1.61 16.43; Ga35 4.64 -1.64 16.45; C37 3.65 0.01 15.80; Ga49 3.66 0.01 13.83"}, {"state": "C in the sixth atomic layer", "formula": "Ga₆₀B₃CH₁₈N₅₉F₉", "forms_relaxed_by_dft": 2, "bonded_neighbours_Å": {"C64": "Ga52 1.94, Ga76 1.95, Ga49 1.98, Ga54 2.01"}, "bader_charges_e": {"C64": -1.5}, "moments_muB": {"cell": 1.0, "C64": 0.34}, "gap_eV": {"r²SCAN+rVV10": 0.35, "HSE06-D3(BJ)": 0.97}, "band_edges_from_the_vacuum_eV": {"r²SCAN+rVV10": {"highest_filled": -7.1, "lowest_empty": -6.75}, "HSE06-D3(BJ)": {"highest_filled": -7.65, "lowest_empty": -6.68}}, "dipole_e_Å": 0.63, "positions_Å": "Ga49 3.63 0.00 13.88; Ga52 6.44 1.57 13.83; Ga54 3.61 3.17 13.84; C64 4.61 1.56 13.17; Ga76 4.59 1.61 11.23"}]}, "run_times": ["r²SCAN+rVV10 relaxation in our DFT code, with the learned potential PET-MAD choosing the steps, 6 runs (150 atoms): 538 to 1,862 s each on 16 vCPUs (AMD EPYC).", "r²SCAN+rVV10 single point in our DFT code, with a search for lower electronic states, 6 runs (150 atoms): 309 to 438 s each on 16 vCPUs (AMD EPYC).", "rev-vdW-DF2 single point in our DFT code, with a search for lower electronic states, 3 runs (150 atoms): 226 to 280 s each on 16 vCPUs (AMD EPYC).", "RPBE single point in our DFT code, with a search for lower electronic states, 3 runs (150 atoms): 226 to 292 s each on 16 vCPUs (AMD EPYC).", "HSE06-D3(BJ) single point in our DFT code, with a search for lower electronic states, 3 runs (150 atoms): 31 to 35 s each on one H200."]}